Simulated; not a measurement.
{"property": "formation energy and charge levels of a defect in a 2D semiconductor or insulator", "host": "monolayer MoS₂ (2H)", "formula": "MoS2", "defect": "Zr on a site of S", "symbol": "Zr_S", "series": ["Atoms on a site of S, in monolayer MoS₂, with what is put in changing", "Monolayers with Zr on the site of an anion, with the host changing"], "method": "Plane-wave PAW DFT in our DFT code, on a free-standing monolayer that repeats only in its plane, with no symmetry and no vibrations. r²SCAN+rVV10 made 79 rough relaxations in a cell of 48 sites at one k-point, from different sites, remade bonds, random moves and net spins, and from the lowest neutral shapes among 120 relaxations in the learned potential PET-MAD and in another. r²SCAN+rVV10 relaxed the lowest few at each charge in the main cell of 108 sites at Γ, and HSE06, which has no dispersion here, relaxed the lowest few of those, and each charge's shape at the next. r²SCAN+rVV10 also tried HSE06's lowest. rev-vdW-DF2 relaxed only r²SCAN+rVV10's lowest, or failing that HSE06's. Each of these three functionals has its own lattice, which is held. Forces were brought under 0.025 eV/Å. The charges from −2 to +2 were tried. The screened hybrid is a single point on HSE06's structure. It is r²SCAN with a share of exact exchange that follows the sheet's calculated screening, from 6% at short range to 100% at long range. Spin–orbit coupling is only in the values that name it, which are single points with any moment along the normal. Each listed charge's lowest state in the main cell was tested by our DFT code's search for lower electronic states. A charged cell is corrected to a lone defect by our own form of the dielectric-slab correction (after Komsa and others, Phys. Rev. X 4, 031044), with r²SCAN+rVV10's static polarisabilities and the far atoms' potentials.", "lab_check_and_known_error": "This kind missed its lab check for levels, sites and ionisation energies, and passed it for the type of doping. The levels were measured by tunnelling in Mo and W dichalcogenides on substrates, while these sheets are free, and are themselves uncertain by 0.1 to 0.35 eV. With spin–orbit shifts added, HSE06's one-electron levels missed 21 measured depths by 0.30 eV on average (14% of the gap, against a mark of 10%), mostly by being shallower, and ordered 87% of clearly different pairs rightly. Its charge transition levels missed 12 by 0.29 eV (15%), the screened hybrid's by 0.27 (14%), and both ordered only 55% rightly. HSE06 had the measured type of doping in 24 of 26 cases, and the site, shape or spin in 10 of 14, some of them measured on thicker crystals, and two hosts' ionisation energies missed by 3% on average. Before doubtful measurements were set aside those were 25 of 29, 10 of 15 and, for three hosts, 6%. No formation energy was checked against a measurement. In r²SCAN+rVV10, and mostly in Mo and W dichalcogenides, a cell about twice as large moved formation energies and levels by 0.02 eV on average (under 1% of the mean energy or gap), though a shallow carrier's can move by 0.2. In that functional VASP repeated 49 formation energies to 0.02 eV on average (0.7% of their mean size), and 99 levels to under 0.01 eV (0.3% of the gap). In 59 cases from across this kind, a search with three times the starts found an HSE06 state that was over 0.1 eV lower (4% of a typical gap) at 10 of 195 charges, by up to 0.85 eV, though at none in a Mo or W dichalcogenide.", "definitions": "A defect counts as named while its guests stay near their sites and no other atom leaves its own by most of a bond. Other defects of the same atoms, such as swaps, weren't searched in full. Charge transition levels are thermodynamic, between the lowest shapes and spins found at each charge, and include the weakly screened energy of charging a sheet in vacuum. Of the band gaps, only the screened hybrid's and G₀W₀'s have that energy too, so a level just beyond another method's edge (a negative depth) can be inside a free sheet's gap. The screened hybrid's depths can be a few tenths of an eV too large, as its gap is mostly wider than G₀W₀'s and lacks spin–orbit coupling. A substrate or a dielectric would narrow the gap, and make donors and acceptors shallower. A carrier spreads over the cell if its mean weight on the outer half of the atoms is over 60% of that on all. A charge that is only such a carrier isn't counted, and a method that doesn't hold a charge has no value for its levels. A defect that is positive at mid-gap acts as a donor, and one that is negative as an acceptor, while a neutral one may still be a deep trap. There two charges are given where a level lies within 0.1 eV, and a neutral defect's spread carrier counts as given up. The screening length is 2π times the in-plane polarisability. One-electron levels are Kohn–Sham eigenvalues above that method's valence band, aligned by the far atoms with no charge correction. They're among the ten bands on either side of the last filled one, less those that spread over the cell. Without spin or spin–orbit coupling each holds two electrons. HSE06's solid reservoirs have r²SCAN+rVV10's cells, which are scaled to its own minimum unless they hold layers, chains or molecules. In a limit that is rich in one of the host's elements, the monolayer sets the other's, and no further compound is considered. A method in which the monolayer is unstable against its elements has no such limits. Heights count from the bent sheet, and nearest atoms are in Å from the defect's middle, with z along the normal. Moments are Hirshfeld's. A small v is a vacancy.", "notes": ["In r²SCAN+rVV10 the level to the charge +2 lies well inside the valence band, and isn't listed.", "At the charge -2, r²SCAN+rVV10 didn't hold a further electron at the defect."], "host_values": {"lattice_constants_Å": {"HSE06": [3.15], "r²SCAN+rVV10": [3.172], "rev-vdW-DF2": [3.17]}, "bonds_in_HSE06_Å": {"Mo–S": [2.39]}, "band_gap_eV": {"HSE06": 2.22, "screened hybrid": 2.75, "r²SCAN+rVV10": 1.77, "rev-vdW-DF2": 1.73, "r²SCAN+rVV10 with spin–orbit coupling": 1.73, "G₀W₀ from r²SCAN, on HSE06's structure": 2.49}, "valence_band_from_the_vacuum_eV": {"HSE06": -6.38, "screened hybrid": -6.66, "r²SCAN+rVV10": -6.16, "rev-vdW-DF2": -6.16, "r²SCAN+rVV10 with spin–orbit coupling": -6.12}, "static_screening_length_in_r²SCAN+rVV10_Å": 42.2, "formation_energy_eV_per_formula_unit": {"HSE06": -2.92, "r²SCAN+rVV10": -2.78, "rev-vdW-DF2": -2.68}}, "formation_energy_when_neutral_eV": {"from hcp Zr and α-S": {"HSE06": 2.05, "r²SCAN+rVV10": 2.19, "rev-vdW-DF2": 2.24}, "on the two limits": "They are lower bounds, since a guest's own compounds with the host's elements may form first, which can raise them by several eV.", "Mo-rich, with Zr from hcp Zr": {"HSE06": 0.59, "r²SCAN+rVV10": 0.81, "rev-vdW-DF2": 0.91}, "S-rich, with Zr from hcp Zr": {"HSE06": 2.05, "r²SCAN+rVV10": 2.19, "rev-vdW-DF2": 2.24}}, "charge_with_the_Fermi_level_at_mid_gap": {"HSE06": "0", "screened hybrid": "0", "r²SCAN+rVV10": "0", "rev-vdW-DF2": "0"}, "charges_stable_within_the_gap": {"HSE06": [1, 0], "screened hybrid": [1, 0]}, "charge_transition_levels": [{"transition": "(+1/0)", "from_the_vacuum_eV": {"HSE06": -6.04, "screened hybrid": -6.02, "r²SCAN+rVV10": -6.02, "rev-vdW-DF2": -6.07, "r²SCAN+rVV10 with spin–orbit coupling": -6.01}, "above_the_valence_band_eV": {"HSE06": 0.34, "screened hybrid": 0.64, "r²SCAN+rVV10": 0.14, "rev-vdW-DF2": 0.09, "r²SCAN+rVV10 with spin–orbit coupling": 0.11}, "below_the_conduction_band_eV": {"HSE06": 1.88, "screened hybrid": 2.11, "r²SCAN+rVV10": 1.63, "rev-vdW-DF2": 1.64, "r²SCAN+rVV10 with spin–orbit coupling": 1.62}}, {"transition": "(0/-1)", "from_the_vacuum_eV": {"HSE06": -3.89, "screened hybrid": -3.9, "rev-vdW-DF2": -4.06}, "above_the_valence_band_eV": {"HSE06": 2.48, "screened hybrid": 2.76, "rev-vdW-DF2": 2.1}, "below_the_conduction_band_eV": {"HSE06": -0.26, "screened hybrid": -0.01, "rev-vdW-DF2": -0.37}}], "agreement_of_the_methods": "HSE06, r²SCAN+rVV10 and rev-vdW-DF2 agree on the sign of the formation energy from the elements, and span 0.19 eV, or 8% of the largest. HSE06, screened hybrid, r²SCAN+rVV10 and rev-vdW-DF2 agree on its charge at mid-gap. From the vacuum, the 4 functionals' (+1/0) levels span 0.05 eV, or 2% of HSE06's gap. From the vacuum, the 3 functionals' (0/-1) levels span 0.17 eV, or 8% of HSE06's gap.", "states": [{"charge": 1, "method": "HSE06", "net_spin_μB": 1, "structure": "One Zr lies 0.44 Å outwards and 0.51 Å sideways from a site of S, with 4 S at 2.63 (×2), 3.09 and 3.12 Å and 4 Mo at 2.67 (×2), 3.04 and 3.69 Å.", "largest_moments_μB": ["Mo 0.45", "Zr 0.31"], "Bader_charges_e": ["Zr +1.48"], "one_electron_levels_in_the_gap_eV": {"HSE06": ["0.09: up, filled, 66% on Mo, 26% on S, 9% on Zr", "2.09: up, empty, 65% on Mo, 24% on S, 10% on Zr", "2.13: up, empty, 53% on Mo, 28% on S, 19% on Zr", "1.07: down, empty, 51% on Mo, 26% on S, 24% on Zr", "2.17: down, empty, 59% on Mo, 27% on S, 14% on Zr"], "r²SCAN+rVV10 with spin–orbit coupling": ["0.06: filled", "0.61: empty", "1.59 (×2): empty", "1.63: empty", "1.68: empty"]}, "charge_correction_eV": 0.87, "nearest_atoms": ["Zr 0.00 0.00 1.88", "Mo -1.96 1.11 -0.17", "Mo -0.46 -1.58 -0.24", "Mo 1.13 1.16 -0.24", "S 2.59 0.24 1.49", "S 1.07 -2.38 1.49", "S -1.95 2.87 1.46", "S 1.06 2.87 1.44", "S -1.97 -2.38 1.44", "S -3.48 0.22 1.46", "S -0.44 0.24 -1.77", "Mo 2.69 -1.57 -0.09"]}, {"charge": 0, "method": "HSE06", "net_spin_μB": 0, "structure": "One Zr lies 0.37 Å outwards from a site of S, with 3 Mo at 2.71 Å and 6 S at 3.00 (×2), 3.02 (×2) and 3.04 (×2) Å. The sheet bends by 0.1 Å across the cell.", "Bader_charges_e": ["Zr +1.41"], "one_electron_levels_in_the_gap_eV": {"HSE06": ["0.24 (×2): filled, 58% on Mo, 25% on S, 16% on Zr"], "r²SCAN+rVV10 with spin–orbit coupling": ["0.22 (×2): filled", "0.27 (×2): filled"]}, "nearest_atoms": ["Zr 0.00 0.00 1.77", "Mo -1.57 0.90 -0.26", "Mo -0.02 -1.79 -0.27", "Mo 1.54 0.90 -0.27", "S 2.98 -0.01 1.42", "S 1.49 -2.59 1.43", "S 1.47 2.61 1.42", "S -1.51 2.61 1.43", "S -3.03 -0.01 1.43", "S -1.53 -2.59 1.42", "S -0.02 0.00 -1.83"]}, {"charge": -1, "method": "HSE06", "net_spin_μB": 1, "structure": "One Zr lies 0.40 Å outwards and 0.32 Å sideways from a site of S, with 6 S at 2.61, 2.76, 2.98, 3.17, 3.27 and 3.35 Å and 4 Mo at 2.67, 2.72, 2.89 and 3.81 Å.", "largest_moments_μB": ["Mo 0.60", "Zr 0.11", "Mo 0.10", "S 0.07", "Mo -0.06"], "Bader_charges_e": ["Zr +1.42"], "one_electron_levels_in_the_gap_eV": {"HSE06": ["0.28: up, filled, 56% on Mo, 25% on S, 18% on Zr", "0.52: up, filled, 54% on Mo, 25% on S, 21% on Zr", "1.50: up, filled, 59% on Mo, 33% on S, 8% on Zr", "0.04: down, filled, 59% on Mo, 37% on S", "0.30: down, filled, 56% on Mo, 25% on S, 18% on Zr", "0.58: down, filled, 56% on Mo, 25% on S, 19% on Zr"]}, "charge_correction_eV": 0.66, "nearest_atoms": ["Zr 0.00 0.00 1.83", "Mo -1.76 1.11 -0.19", "Mo 1.35 1.13 -0.24", "Mo -0.21 -1.62 -0.28", "S 2.59 0.18 1.59", "S 1.28 -2.41 1.45", "S -1.74 -2.38 1.41", "S -3.24 0.21 1.46", "S -1.73 2.85 1.45", "S 1.28 2.87 1.42", "S -0.22 0.23 -1.78"]}], "run_times": ["r²SCAN+rVV10 single point in our DFT code (48 atoms): 16 s on 4 vCPUs (AMD EPYC).", "r²SCAN+rVV10 rough relaxations of the search, up to eight in turn, in our DFT code, 18 runs (48 atoms): 58 to 1,505 s each on 4 vCPUs (AMD EPYC 9755).", "relaxations with a learned potential, and not DFT (48 atoms): 3 s on one shared H100.", "relaxations with the learned potential PET-MAD, and not DFT (48 atoms): 86 s on 16 vCPUs (Intel Xeon).", "r²SCAN+rVV10 single point in our DFT code, 4 runs (108 atoms): 25 to 91 s each on 16 vCPUs (AMD EPYC, AMD EPYC 9755).", "r²SCAN+rVV10 relaxation in our DFT code, 11 runs (108 atoms): 65 to 421 s each on 16 vCPUs (AMD EPYC 9755, Intel Xeon 6975P-C).", "HSE06 single point in our DFT code (108 atoms): 13 s on one H200.", "HSE06 relaxation in our DFT code, 6 runs (108 atoms): 12 to 25 s each on one H100.", "HSE06 search for a lower electronic state in our DFT code, 3 runs (108 atoms): 27 to 46 s each on one H100.", "r²SCAN+rVV10 search for a lower electronic state in our DFT code, 2 runs (108 atoms): 318 to 417 s each on 16 vCPUs (AMD EPYC 9755, Intel Xeon Platinum 8488C).", "screened hybrid single point in our DFT code (108 atoms): 22 s on one H200.", "screened hybrid single point with a search for a lower electronic state in our DFT code, 3 runs (108 atoms): 29 to 74 s each on one H100.", "rev-vdW-DF2 single point in our DFT code (108 atoms): 21 s on 16 vCPUs (AMD EPYC).", "rev-vdW-DF2 relaxation with a search for a lower electronic state in our DFT code, 3 runs (108 atoms): 62 to 311 s each on 16 vCPUs (AMD EPYC 9755, Intel Xeon 6975P-C, Intel Xeon Platinum 8488C).", "r²SCAN+rVV10 spin–orbit single point in our DFT code (108 atoms): 10 s on one H200.", "r²SCAN+rVV10 spin–orbit single point with a search for a lower electronic state in our DFT code, 2 runs (108 atoms): 17 to 28 s each on one H100."]}